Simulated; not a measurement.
{"formula": "Ag5PdF8", "space_group": "I-4", "property": "effective masses", "method": {"name": "r²SCAN without spin–orbit coupling or phonons, as the bare bands' conductivity masses, averaged over each edge's carriers at 300 K", "program": "The DFT code and BoltzTraP2 26.3.1"}, "notes": ["A carrier's mass is the harmonic mean over directions.", "The distance to the next band is the least at one k-point, among the states within 0.1 eV of the edge.", "A density-of-states mass is that of one band with both spins which would hold as many carriers.", "The moments are held in their order, which a real crystal may have lost at 300 K. Another order, even of nearly the same energy, can halve or double a heavy mass.", "Values are capped at 50 mₑ. A heavier mass is only rough, and the interpolation's noise can make it far too light.", "Coordinates of k are in the reciprocal axes of the conventional cell.", "The remaining notes are on the crystal's structure and ground state.", "r²SCAN can choose the wrong magnetic order, or give one to a crystal that really has none."], "caution": "Some of these results are doubtful; see the notes after them.", "values": {"electron_mass_mₑ": 17, "electron_masses_by_direction_mₑ": {"in the ab plane": "over 50", "along c": 6.6}, "electron_density_of_states_mass_mₑ": 15, "effective_density_of_conduction_states_at_300_K_per_cm3": 1.5e+21, "conduction_bottom_at": "near k = (0, 0, 0.57)", "distance_to_the_next_conduction_band_of_its_spin_eV": 1.11, "distance_to_the_conduction_bottom_of_the_other_spin_eV": 1.03, "hole_mass_mₑ": 6.9, "hole_masses_by_direction_mₑ": {"in the ab plane": 7.3, "along c": 6.4}, "hole_density_of_states_mass_mₑ": 5.6, "effective_density_of_valence_states_at_300_K_per_cm3": 3.3e+20, "valence_top_at": "zone-boundary point k = (0.5, 0.5, 0)", "distance_to_the_next_valence_band_of_its_spin_eV": 0.28, "distance_to_the_valence_top_of_the_other_spin_eV": 0.17}, "structure": {"cell": {"a": 6.834, "c": 7.998}, "sites": [["Ag", "2a", 0, 0, 0], ["Ag", "8g", 0.0883, 0.2456, 0.6085], ["Pd", "2c", 0, 0.5, 0.25], ["F", "8g", 0.0433, 0.2127, 0.266], ["F", "8g", 0.0812, 0.3007, 0.9291]], "relaxed_in": "r²SCAN", "starting_structure": "a calculated one from the Alexandria database"}, "ground_state": {"method": "r²SCAN", "program": "dft", "energy_above_hull_meV_per_atom": 37, "magnetic_order": "ferromagnetic"}, "notes_on_the_results": {"notes": ["Electrons, whose edge lies at a point near k = (0, 0, 0.57): 70 mₑ in the ab plane and 6.57 along c, with a harmonic mean of 16.6. Their density-of-states mass, that of one band with both spins which would hold as many carriers as all their valleys do, is 15.2 mₑ. At the edge's own wavevector, the next band of its spin lies 1.52 eV higher. Among the states within 0.1 eV of the edge, that vertical distance falls to about 1.11 eV. The other spin's edge lies about 1.03 eV higher.", "HSE06 puts the conduction bottom at zone-boundary point k = (0, 0, 1), so the electrons' masses may differ from these.", "The gap of these bands, 0.16 eV, is well under HSE06's, 1.06, so their edges may be other states than the real ones, or have other shapes.", "The remaining notes are on the crystal's structure and ground state.", "Without a U, the gap in r²SCAN of a compound with moments on an open d shell can be several times too narrow."], "on_the_method": {"known_error": "We have no test on magnets or on bands as narrow as its electrons' and holes', whose masses depend strongly on the functional, and whose real carriers often hop as small polarons."}}, "run_times": {"this_property": ["r²SCAN single point with band energies, 5 runs (14 atoms, 256 k-points, spin-polarised): from 17 s (bands at 1 k-point) to 65 s (bands at 320 k-points) on 16 vCPUs (AMD EPYC), summing to 3.7 min.", "BoltzTraP2, band interpolation and Boltzmann transport (14 atoms, 9 bands, 295 irreducible k-points): 6 s on 4 vCPUs (AMD EPYC).", "Together these used 60 vCPU-minutes."]}}